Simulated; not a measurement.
{"material": "amorphous SiO₂/largely crystalline HfO₂ with an oxide layer of 75% B and 25% Zr", "family": "dipole layers between amorphous silica and largely crystalline hafnia", "design": {"dopant": "B", "codopant": "Zr", "share": 25}, "added_cations_1e14_per_cm2": {"B": 5.44, "Zr": 1.81}, "method": "Learned potentials made this structure. NEP89 quenched the two films, and PET-MAD relaxed them, and then, with every mass set to 25 u, melted the middle of the stack at 5000 K, held it at 3200 K for 4.5 ps, cooled it to 1400 K in 9 ps and then to 100 K, and relaxed it. r²SCAN at 500 eV (PAW, Γ point, dipole correction) then relaxed it for up to 12 steps, towards 0.12 eV/Å. Atoms tagged 0 stayed where the potentials put them, and those tagged 2 moved as one body. The undoped stacks' and crystalline oxides' values were calculated beforehand in the DFT code, with the same PAW files. A threshold shift is the vacuum step of a blank, which is the same stack with a layer of HfO₂, less this stack's.", "check_against_measurements": "This method missed its check: for six elements, differences between mean shifts were 0.32 V off, where 0.25 was allowed and predicting no change gives 0.44. That supports a large change's direction, and not its size. The other quantities are unchecked. No measured shift was compared for B. No measured shift was compared for Zr.", "limits": "There is no silicon channel, gate metal or fixed charge, and the layer was put at the interface by hand. The potentials have no explicit long-range electrostatics. PET-MAD's energies favour large dipoles more than r²SCAN's do, so it probably exaggerates differences between layers. The slab's free faces can set its gap. The melt's height is fixed by an assumed volume for each oxide, which the added thickness mostly repeats.", "note": "This is one small glass. Its step scatters from glass to glass by 0.6 to 1.2 V, depending on the layer, so only the mean of many is a prediction. A state's shares are as the DFT code divides it among the atoms, and another division would give other shares.", "zero_of_the_shifts": "The blank only adds HfO₂ to HfO₂, which should shift nothing, yet its vacuum step lies 0.26 ± 0.05 V from that of the stack with no layer, for an unknown cause. So the zero of these shifts is unsure by about that much, and those from the blank were mostly more negative than the measured ones. This layer's mean shift is negative from the blank and positive from the stack with no layer, so the calculation doesn't show which way it moves a threshold.", "threshold_shift_of_all_cells_V": {"mean": -0.006, "standard_error": 0.083, "cells": 126, "mean_from_the_stack_with_no_layer": 0.252}, "r2SCAN": {"vacuum_step_hafnia_less_silica_eV": -1.88, "slab_gap_eV": 4.338, "highest_filled_state_shares": {"Si": 0.03, "O": 0.96, "Hf": 0.01, "Zr": 0.0, "B": 0.0}, "lowest_empty_state_shares": {"Si": 0.0, "O": 0.4, "Hf": 0.6, "Zr": 0.0, "B": 0.0}, "threshold_shift_V": 0.487, "largest_force_left_eV_per_angstrom": 0.111, "dopants": {"B": {"effective_coordination_number": 2.95, "oxygen_bond_angstrom": 1.374, "share_of_its_oxygens_on_Si": 0.06, "share_of_its_oxygens_on_Hf": 0.75}, "Zr": {"effective_coordination_number": 5.15, "oxygen_bond_angstrom": 2.062, "share_of_its_oxygens_on_Si": 0.09, "share_of_its_oxygens_on_Hf": 0.73}}, "Si_O_Si_bridges": 45, "oxygens_on_one_Si": 6, "O_O_bonds": 0}, "structure_from_the_learned_potentials": {"cell_angstrom": [10.5, 10.5, 29.0], "elements": "Si O O O O O O O O O Si Si O Si O O O O O Si O O Si Si Si O O Si O O O O O Si Si Si Si O O O Si O Si O O Si O Si O O O O O O O Si Si O O Si O Si Si O O Si O O O O O Si Hf Hf O Hf Hf O O O Hf O Hf O O O O O O O O O O O Hf Hf O O O O O O O O O O O Hf O O O Hf O Hf Hf O Hf O O Hf O Hf Hf O O Hf O O Hf O O Hf Hf O Hf O O O Hf O Hf O O Hf O Zr B B O O O O Zr B O B O O O B O O O B O", "tags": "010010000000111110100001100110100011110101010110101010110010011000011110111212122212222222211122112221121221121212111212122211122111212111121221111111111111111111111", "positions_angstrom": [[1.001, 0.464, 6.377], [0.822, 9.044, 10.167], [0.733, 9.462, 5.751], [10.414, 1.648, 6.036], [3.047, 7.846, 11.127], [9.079, 9.995, 8.714], [3.467, 5.588, 7.59], [7.79, 6.24, 5.389], [2.524, 7.428, 5.764], [0.857, 7.606, 7.702], [3.625, 1.691, 6.841], [9.263, 5.832, 5.972], [8.816, 4.495, 11.786], [4.574, 8.165, 10.754], [4.794, 1.342, 13.456], [6.639, 2.848, 12.425], [7.985, 6.851, 11.172], [1.061, 4.887, 7.939], [1.725, 9.429, 12.802], [0.24, 6.236, 8.332], [2.949, 3.075, 7.328], [9.174, 3.035, 8.069], [0.988, 7.881, 6.1], [8.831, 5.626, 10.608], [2.631, 3.895, 11.355], [4.939, 6.402, 5.441], [7.831, 2.153, 6.011], [0.33, 1.759, 11.991], [10.252, 6.097, 9.907], [4.55, 7.909, 7.521], [5.057, 1.46, 10.653], [6.599, 3.22, 8.069], [0.977, 0.293, 7.983], [2.572, 4.368, 8.202], [8.151, 2.998, 11.813], [0.123, 10.314, 9.351], [1.465, 6.096, 13.085], [3.005, 1.429, 18.835], [10.41, 6.859, 5.379], [5.634, 8.159, 12.023], [3.802, 6.824, 6.556], [7.948, 2.419, 10.307], [9.294, 2.764, 6.445], [7.903, 4.916, 9.498], [5.089, 1.95, 6.173], [7.269, 8.167, 11.706], [2.864, 4.113, 9.758], [7.906, 3.385, 9.046], [1.313, 2.972, 11.531], [3.947, 0.714, 8.074], [2.0, 6.261, 18.334], [9.305, 6.053, 7.596], [0.142, 0.904, 10.583], [6.349, 5.993, 7.551], [2.466, 5.297, 12.096], [5.154, 2.213, 12.101], [7.565, 9.588, 9.045], [6.233, 4.165, 5.614], [0.726, 7.206, 12.153], [6.339, 5.727, 5.944], [6.504, 0.295, 8.819], [4.976, 0.462, 9.35], [1.56, 8.459, 11.527], [2.498, 0.951, 5.929], [7.126, 8.416, 8.026], [6.422, 2.822, 6.482], [9.533, 4.225, 5.72], [0.42, 5.05, 13.708], [5.403, 7.14, 9.782], [3.987, 3.306, 12.012], [4.487, 9.578, 10.0], [5.906, 7.376, 8.256], [3.344, 10.335, 17.401], [8.76, 2.696, 19.502], [8.146, 8.189, 15.955], [8.784, 6.979, 23.192], [5.154, 8.48, 19.391], [1.781, 8.234, 21.608], [5.919, 6.246, 18.878], [1.784, 0.259, 21.802], [3.533, 9.646, 22.091], [5.283, 8.234, 21.61], [5.183, 1.762, 19.454], [0.036, 5.83, 23.615], [3.533, 3.023, 23.563], [8.784, 5.507, 21.806], [0.034, 8.269, 23.564], [5.282, 2.983, 21.606], [7.029, 3.022, 23.562], [7.033, 8.272, 23.567], [3.535, 0.583, 23.616], [3.068, 9.487, 15.442], [5.163, 0.005, 18.516], [9.771, 2.842, 15.699], [3.534, 4.394, 22.091], [0.034, 9.644, 22.094], [3.727, 6.989, 19.916], [7.243, 4.442, 19.851], [0.034, 3.021, 23.56], [7.032, 0.582, 23.621], [1.784, 2.984, 21.606], [3.922, 5.564, 16.498], [0.059, 6.987, 19.671], [3.534, 5.832, 23.618], [1.294, 3.82, 17.755], [8.783, 8.234, 21.61], [5.285, 0.258, 21.802], [1.305, 10.235, 14.597], [1.744, 9.24, 18.023], [5.282, 5.508, 21.803], [3.5, 4.036, 19.846], [7.033, 9.645, 22.096], [9.369, 9.086, 17.687], [1.785, 6.979, 23.19], [6.789, 8.622, 14.65], [2.681, 3.978, 15.199], [8.903, 8.194, 19.522], [8.782, 0.258, 21.807], [7.066, 9.017, 19.9], [5.284, 1.73, 23.19], [8.998, 3.786, 17.781], [8.783, 1.73, 23.191], [5.283, 6.98, 23.192], [7.032, 5.833, 23.616], [3.465, 9.431, 20.031], [3.604, 7.492, 15.618], [10.464, 5.807, 16.43], [0.034, 0.582, 23.617], [1.785, 1.731, 23.189], [4.999, 3.662, 15.577], [4.228, 8.287, 17.506], [1.891, 7.939, 19.553], [7.032, 4.395, 22.091], [0.112, 1.617, 19.493], [0.034, 4.395, 22.09], [1.533, 0.754, 16.559], [10.481, 9.505, 19.94], [5.184, 2.823, 17.766], [10.486, 5.423, 18.344], [1.786, 5.509, 21.799], [3.898, 5.544, 18.604], [3.53, 8.273, 23.561], [8.783, 2.984, 21.607], [1.733, 2.873, 19.43], [7.928, 8.566, 13.099], [0.197, 0.178, 18.034], [3.828, 4.405, 15.692], [5.175, 0.877, 14.671], [7.097, 1.672, 19.723], [9.303, 2.108, 12.476], [10.472, 4.134, 20.005], [0.928, 1.254, 13.416], [0.683, 4.262, 15.489], [4.967, 2.61, 16.443], [4.617, 1.342, 15.934], [7.147, 5.64, 19.158], [10.216, 9.389, 15.498], [5.31, 7.388, 14.788], [6.098, 10.425, 14.839], [9.26, 8.847, 16.307], [9.039, 1.48, 17.546], [8.308, 6.32, 18.803], [7.5, 9.306, 10.616], [9.254, 2.695, 16.918], [2.308, 6.81, 14.303]]}, "structure_after_r2SCAN": {"cell_angstrom": [10.5, 10.5, 29.0], "elements": "Si O O O O O O O O O Si Si O Si O O O O O Si O O Si Si Si O O Si O O O O O Si Si Si Si O O O Si O Si O O Si O Si O O O O O O O Si Si O O Si O Si Si O O Si O O O O O Si Hf Hf O Hf Hf O O O Hf O Hf O O O O O O O O O O O Hf Hf O O O O O O O O O O O Hf O O O Hf O Hf Hf O Hf O O Hf O Hf Hf O O Hf O O Hf O O Hf Hf O Hf O O O Hf O Hf O O Hf O Zr B B O O O O Zr B O B O O O B O O O B O", "tags": "010010000000111110100001100110100011110101010110101010110010011000011110111212122212222222211122112221121221121212111212122211122111212111121221111111111111111111111", "positions_angstrom": [[1.001, 0.464, 6.377], [0.837, 9.039, 10.103], [0.733, 9.462, 5.751], [10.414, 1.648, 6.036], [3.066, 7.89, 11.185], [9.079, 9.995, 8.714], [3.467, 5.588, 7.59], [7.79, 6.24, 5.389], [2.524, 7.428, 5.764], [0.857, 7.606, 7.702], [3.625, 1.691, 6.841], [9.263, 5.832, 5.972], [8.716, 4.537, 11.782], [4.589, 8.199, 10.783], [4.708, 1.292, 13.342], [6.629, 2.815, 12.438], [8.007, 6.91, 11.023], [1.061, 4.887, 7.939], [1.565, 9.418, 12.745], [0.24, 6.236, 8.332], [2.949, 3.075, 7.328], [9.174, 3.035, 8.069], [0.988, 7.881, 6.1], [8.821, 5.623, 10.57], [2.647, 3.904, 11.33], [4.939, 6.402, 5.441], [7.831, 2.153, 6.011], [0.334, 1.776, 11.957], [10.259, 6.053, 9.896], [4.55, 7.909, 7.521], [5.038, 1.535, 10.596], [6.599, 3.22, 8.069], [0.977, 0.293, 7.983], [2.572, 4.368, 8.202], [8.126, 3.012, 11.815], [0.119, 10.317, 9.332], [1.308, 6.038, 12.965], [2.842, 1.233, 18.698], [10.41, 6.859, 5.379], [5.705, 8.182, 12.044], [3.802, 6.824, 6.556], [7.945, 2.429, 10.31], [9.294, 2.764, 6.445], [7.893, 4.918, 9.468], [5.089, 1.95, 6.173], [7.351, 8.197, 11.652], [2.9, 4.12, 9.744], [7.906, 3.385, 9.046], [1.35, 2.949, 11.476], [3.947, 0.714, 8.074], [1.787, 6.046, 18.061], [9.305, 6.053, 7.596], [0.125, 0.892, 10.576], [6.349, 5.993, 7.551], [2.42, 5.313, 12.042], [5.136, 2.232, 12.066], [7.565, 9.588, 9.045], [6.233, 4.165, 5.614], [0.655, 7.183, 12.02], [6.339, 5.727, 5.944], [6.504, 0.295, 8.819], [4.98, 0.485, 9.344], [1.525, 8.445, 11.475], [2.498, 0.951, 5.929], [7.126, 8.416, 8.026], [6.422, 2.822, 6.482], [9.533, 4.225, 5.72], [0.273, 4.931, 13.479], [5.41, 7.182, 9.798], [4.014, 3.373, 12.004], [4.508, 9.621, 10.057], [5.906, 7.376, 8.256], [3.138, 10.152, 17.295], [8.547, 2.461, 19.229], [7.853, 8.107, 15.69], [8.548, 6.727, 22.93], [4.946, 8.244, 19.164], [1.544, 7.982, 21.345], [5.695, 6.026, 18.632], [1.547, 0.007, 21.54], [3.297, 9.394, 21.829], [5.046, 7.982, 21.347], [4.982, 1.583, 19.264], [-0.2, 5.578, 23.353], [3.297, 2.771, 23.3], [8.547, 5.255, 21.544], [-0.203, 8.017, 23.302], [5.045, 2.731, 21.344], [6.793, 2.77, 23.299], [6.796, 8.02, 23.305], [3.298, 0.33, 23.354], [2.873, 9.388, 15.307], [4.975, -0.181, 18.34], [9.589, 2.626, 15.447], [3.297, 4.142, 21.829], [-0.203, 9.392, 21.832], [3.498, 6.75, 19.668], [7.001, 4.204, 19.584], [-0.202, 2.769, 23.298], [6.796, 0.33, 23.358], [1.547, 2.732, 21.344], [3.72, 5.405, 16.269], [-0.164, 6.748, 19.404], [3.298, 5.58, 23.356], [1.097, 3.603, 17.487], [8.546, 7.982, 21.347], [5.049, 0.006, 21.54], [1.12, 10.193, 14.532], [1.498, 9.017, 17.772], [5.046, 5.256, 21.54], [3.232, 3.835, 19.628], [6.796, 9.392, 21.834], [9.056, 8.863, 17.489], [1.548, 6.727, 22.927], [6.512, 8.471, 14.342], [2.52, 3.828, 14.918], [8.668, 7.931, 19.278], [8.546, 0.006, 21.544], [6.846, 8.771, 19.669], [5.048, 1.477, 22.927], [8.784, 3.572, 17.516], [8.547, 1.478, 22.929], [5.046, 6.727, 22.93], [6.795, 5.581, 23.354], [3.223, 9.205, 19.747], [3.389, 7.371, 15.474], [10.238, 5.568, 16.16], [-0.202, 0.33, 23.354], [1.548, 1.479, 22.927], [4.823, 3.511, 15.382], [4.012, 8.107, 17.322], [1.666, 7.697, 19.286], [6.795, 4.143, 21.829], [-0.106, 1.379, 19.224], [-0.202, 4.143, 21.828], [1.347, 0.646, 16.462], [10.234, 9.265, 19.688], [4.918, 2.738, 17.608], [10.266, 5.196, 18.066], [1.55, 5.257, 21.537], [3.677, 5.302, 18.363], [3.293, 8.021, 23.299], [8.546, 2.731, 21.345], [1.501, 2.648, 19.17], [7.995, 8.546, 13.052], [-0.073, -0.08, 17.78], [3.65, 4.26, 15.452], [5.008, 0.765, 14.552], [6.896, 1.442, 19.493], [9.321, 2.159, 12.453], [10.246, 3.9, 19.738], [0.923, 1.29, 13.398], [0.508, 4.047, 15.22], [4.762, 2.49, 16.28], [4.45, 1.207, 15.806], [6.917, 5.402, 18.892], [9.957, 9.4, 15.421], [5.034, 7.231, 14.554], [5.877, 10.255, 14.691], [8.951, 8.748, 16.099], [8.793, 1.271, 17.281], [8.082, 6.072, 18.535], [7.504, 9.388, 10.624], [9.043, 2.482, 16.654], [2.002, 6.75, 14.252]]}, "run_times": ["melt and quench of 2 cells with the learned potential PET-MAD, 64 runs (165 atoms): 2,003 to 8,393 s each on 4 vCPUs (AMD EPYC, Intel Xeon).", "r²SCAN relaxation, 128 runs (165 atoms): 113 to 844 s each on 16 vCPUs (AMD EPYC, Intel Xeon).", "HSE06 single point, 4 runs (165 atoms): 447 to 680 s each on 16 vCPUs (AMD EPYC, Intel Xeon)."]}